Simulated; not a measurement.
{"formula": "CuZn", "space_group": "Pnma", "property": "optical response and colour of a metal", "method": {"name": "r²SCAN", "program": "dft", "known_error": "In our tests on 21 metals, its reflectance near 633 nm missed the measured one by 4 percentage points in the median, but by 19 to 28 in copper, TiN and AuAl₂, and in an earlier test by 38 in VN."}, "notes": ["The spectrum is that of independent particles, without local fields or spin–orbit coupling. The free electrons' damping isn't calculated, but taken as 0.1 eV. The transitions between bands are smeared by 0.1 eV, and their lifetimes, which would smooth peaks and dips, are left out.", "A reflectance is a flat surface's at normal incidence, and the colour is that of its mirror reflection in daylight. They and ε are means over polarisations. The film is free-standing and has that mean ε, and the sunlight is AM1.5G. The sphere is far smaller than the wavelength, and a value for a range is a mean over photon energy. The dip is the lowest clear local minimum from 390 to 750 nm, and its place is only rough.", "r²SCAN puts the filled d bands of Cu too high, so any transitions from them begin too low, in a true metal by some tenths of an eV.", "The lowest plasmon is taken as the first energy at which ε₁ rises through zero with an ε₂ under 2, or under 5 if that zero is sharp. The strongest peak of energy loss can lie far higher. Over 8 eV ε₁ often grazes zero, so the plasmon can be many eV wide, and another zero could have counted. Its energy hasn't been tested against measurement."], "caution": "The crystal's structure or ground state is in some doubt; see the notes after the results.", "structure": {"cell": {"a": 4.583, "b": 4.223, "c": 5.144}, "sites": [["Cu", "4c", 0.0874, 0.25, 0.1261], ["Zn", "4c", 0.0953, 0.25, 0.6242]], "relaxed_in": "r²SCAN", "starting_structure": "a calculated one from the Alexandria database"}, "values": {"unscreened_plasma_energy_of_free_electrons_eV": 9.01, "least_unscreened_plasma_energy_over_polarisations_eV": 8.6, "polarisation_of_plasmon_and_onset": "along b", "lowest_plasmon_eV": 12.18, "interband_onset_eV": null, "reflectance_percent": {"450 nm": 38, "550 nm": 75, "633 nm": 90, "650 nm": 90}, "permittivity_at_633_nm": {"ε1": -18, "ε2": 4.9}, "dip_in_reflectance": {"wavelength_nm": 430, "reflectance_percent": 33}, "interband_ε2": {"0.5 eV": 17, "0.75 eV": 39, "1 eV": 26, "1.25 eV": 14, "1.5 eV": 7.5, "2 eV": 3.7, "3 eV": 9.7, "5 eV": 5.3}, "plasmonic_quality_−ε1/ε2_at_633_nm": 3.6, "colour_CIELAB": {"L*": 91, "a*": -2, "b*": 31, "C*": 31}, "sunlight_absorbed_by_an_opaque_piece_percent": 18, "daylight_through_a_10_nm_film_percent": 48, "width_of_hyperbolic_range_eV": 0.0, "absorption_of_a_small_sphere_in_water_um2_per_um3": {"400 to 700 nm": 26, "700 to 1350 nm": 1.0}, "mean_interband_ε2_from_800_to_2500_nm": 22}, "ground_state": {"method": "r²SCAN", "program": "dft", "energy_above_hull_meV_per_atom": 9, "magnetic_order": "none"}, "notes_on_the_results": {"notes": ["The free electrons' plasma energy is 9.01 eV (8.6 along a, 9.8 along b and 8.6 along c). The plasmon is given for light polarised along b, where the crystal conducts best. With the transitions between bands, the lowest plasmon lies at 12.18 eV, where that polarisation's ε₁ rises through zero and ε₂, with the free electrons' part, is 1.2. By axis, the lowest plasmons are: 2.72 eV along a, none under 8 eV along b and 2.86 eV along c.", "Up to 8 eV, the mean ε₂ of the transitions between bands has local peaks of 39 at 0.8 eV and 14 at 3.4 eV. For light polarised along b, the ε₂ of the transitions between bands is already over 1 at 0.3 eV, the lowest energy that is looked at, so no onset is given. But it falls under 1 higher up. Counting only energies below 5 eV, it stays there longest from 0.80 eV, and that stretch ends at 2.05 eV. A clear window, in which it stays under 1 just above the plasmon, is looked for only where the plasmon lies under 5 eV.", "At 633 nm, depending on the polarisation, it reflects 88% along a, 94% along b and 88% along c, a contrast of 6 points.", "Between 0.5 and 5 eV, a small sphere of it in water absorbs with its most prominent peak at 2.61 eV, where its cross-section for each volume is 63 μm² per μm³ and ε is −2.9 + 2.9i for the polarisation that absorbs most. By 5 eV that cross-section has risen further, to 95. The sphere's plasmon needs ε₁ near −3.5 and a small ε₂.", "From 2.72 eV to 3.29 eV, ε₁ is negative for one polarisation and positive for another. But to count as hyperbolic it has to be larger in size than ε₂ in both, and no such range is 0.05 eV wide. Within that stretch it comes nearest at 2.80 eV, where ε is 2.3 + 5.0i along a, −0.57 + 9.7i along b and −1.7 + 3.6i along c.", "The remaining notes are on the crystal's structure and ground state.", "Another structure of this formula, a measured one (COD 9008814) in space group Pm-3m, lies 7 meV per atom below the crystal."]}, "run_times": {"this_property": ["r²SCAN single point with independent-particle optics (8 atoms, 588 k-points, 294-point k-mesh for the optics, 97 bands, k·p interpolation between the k-points): 63 s on 4 vCPUs (Intel Xeon)."]}}